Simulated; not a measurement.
{"formula": "C4H8BNaO4", "space_group": "C2/c", "property": "electronic permittivity and Born charges", "method": {"name": "HSE06 perturbation theory, with the ions held, on the structure from r²SCAN+rVV10", "program": "dft", "known_error": "In our tests of HSE06 on 19 crystals without moments, the electronic permittivity was typically 2% from the measured one, and at worst 35% too low, but no tested crystal was molecular or hydrogen-bonded."}, "notes": ["The indices and the reflectance, at normal incidence, hold well below the gap and above the vibrations, and the polarisability is by Clausius and Mossotti's relation. A single permittivity is a mean over directions, and the single index and the reflectance follow from the mean electronic permittivity. The principal indices are listed lowest first, and the birefringence is their spread.", "Tensors have x along a and y in the plane of a and b, and a Born tensor is that of the atom at its site's listed position, with a row for each direction of the field. An element's sites are numbered in the structure's order.", "The structure's stability wasn't tested in HSE06.", "The remaining notes are on the crystal's structure and ground state.", "The gap in r²SCAN+rVV10 is typically 20 to 30% too narrow, by our tests."], "structure": {"cell": {"a": 7.892, "b": 14.244, "c": 5.694, "beta": 104.48}, "sites": [["Na", "4e", 0, 0.0821, 0.25], ["H", "8f", 0.1009, 0.4041, 0.9444], ["H", "8f", 0.1439, 0.3209, 0.4002], ["H", "8f", 0.1512, 0.4722, 0.215], ["H", "8f", 0.1975, 0.2621, 0.1554], ["B", "4e", 0, 0.8806, 0.25], ["C", "8f", 0.1964, 0.4145, 0.1186], ["C", "8f", 0.2254, 0.3247, 0.2712], ["O", "8f", 0.0954, 0.1719, 0.603], ["O", "8f", 0.1366, 0.0633, 0.9192]], "relaxed_in": "r²SCAN+rVV10", "starting_structure": "a measured one from the Crystallography Open Database"}, "values": {"electronic_permittivity": 2.26, "refractive_index": 1.5, "principal_refractive_indices": [1.469, 1.479, 1.558], "birefringence": 0.089, "reflectance_below_the_gap": 0.04, "electronic_polarisability_Å3_per_formula_unit": 10.9, "electronic_permittivity_tensor": [[2.42, 0, 0.05], [0, 2.19, 0], [0.05, 0, 2.17]], "born_charges_e": [{"site": "Na", "mean": 1.08, "tensor": [[0.94, 0, -0.06], [0, 1.11, 0], [-0.08, 0, 1.2]]}, {"site": "H1", "mean": -0.05, "tensor": [[-0.07, -0.02, -0.19], [0, 0.08, 0.01], [-0.09, -0.05, -0.17]]}, {"site": "H2", "mean": -0.01, "tensor": [[-0.09, 0.02, 0.14], [-0.01, 0.1, -0.02], [0.06, -0.07, -0.03]]}, {"site": "H3", "mean": -0.06, "tensor": [[-0.09, 0.14, 0.12], [0.07, -0.13, -0.06], [0.05, -0.05, 0.03]]}, {"site": "H4", "mean": -0.06, "tensor": [[0.01, -0.06, -0.08], [0.03, -0.17, -0.09], [-0.02, -0.1, -0.02]]}, {"site": "B", "mean": 2.05, "tensor": [[2.93, 0, 0], [0, 1.64, 0], [0.14, 0, 1.59]]}, {"site": "C1", "mean": 0.56, "tensor": [[1.03, 0.12, -0.14], [-0.01, 0.29, 0.04], [0.01, 0.13, 0.37]]}, {"site": "C2", "mean": 0.56, "tensor": [[0.83, 0.04, 0.33], [0.11, 0.39, 0.12], [0.24, 0.08, 0.45]]}, {"site": "O1", "mean": -1.25, "tensor": [[-1.76, -0.38, 0.04], [-0.2, -0.95, 0.2], [-0.17, 0.2, -1.05]]}, {"site": "O2", "mean": -1.26, "tensor": [[-1.81, 0.11, -0.18], [0.03, -0.99, 0.26], [-0.1, 0.28, -0.97]]}]}, "ground_state": {"method": "r²SCAN+rVV10", "program": "dft", "energy_above_hull_meV_per_atom": 188, "magnetic_order": "none"}, "run_times": {"this_property": ["HSE06 single point (36 atoms, 12 k-points): 11 s on 16 vCPUs (AMD EPYC).", "HSE06 DFPT permittivity and Born charges with their ground state (36 atoms, 12 k-points, further k-points of its own for the field's response): 51 s on 16 vCPUs (AMD EPYC).", "Together these used 17 vCPU-minutes."]}}